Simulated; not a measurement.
{"material": "amorphous SiO₂/largely crystalline HfO₂ with an oxide layer of 75% Pr and 25% Gd", "family": "dipole layers between amorphous silica and largely crystalline hafnia", "design": {"dopant": "Pr", "codopant": "Gd", "share": 25}, "added_cations_1e14_per_cm2": {"Gd": 1.81, "Pr": 5.44}, "method": "Learned potentials made this structure. NEP89 quenched the two films, and PET-MAD relaxed them, and then, with every mass set to 25 u, melted the middle of the stack at 5000 K, held it at 3200 K for 4.5 ps, cooled it to 1400 K in 9 ps and then to 100 K, and relaxed it. r²SCAN in VASP at 420 eV (PAW, Γ point, dipole correction) then relaxed it for up to 12 steps, towards 0.12 eV/Å. Atoms tagged 0 stayed where the potentials put them, and those tagged 2 moved as one body. A threshold shift is the vacuum step of a blank, which is the same stack with a layer of HfO₂, less this stack's. The learned potential is poor for open 4f shells, so it melted Y in place of Gd, and only the DFT relaxation tells the two apart. There Gd is trivalent, with its 4f electrons held in the core, so their levels are left out of the gap. The learned potential is poor for open 4f shells, so it melted La in place of Pr, and only the DFT relaxation tells the two apart. There Pr is trivalent, with its 4f electrons held in the core, so their levels are left out of the gap. Our DFT code has no PAW file of Eu, Gd or Yb with 4f in the core, so VASP calculated these cells. The undoped ones are our DFT code's.", "check_against_measurements": "This method missed its check: for six elements, differences between mean shifts were 0.32 V off, where 0.25 was allowed and predicting no change gives 0.44. That supports a large change's direction, and not its size. The other quantities are unchecked. Measured with Gd alone, in other stacks: about −0.35 V from a cap of unknown dose, though +0.11 V without the gate's silicon overlayer (Caraveo-Frescas et al., Applied Physics Letters, 2012). No measured shift was compared for Pr.", "limits": "There is no silicon channel, gate metal or fixed charge, and the layer was put at the interface by hand. The potentials have no explicit long-range electrostatics. PET-MAD's energies favour large dipoles more than r²SCAN's do, so it probably exaggerates differences between layers. The slab's free faces can set its gap. The melt's height is fixed by an assumed volume for each oxide, which the added thickness mostly repeats.", "note": "This is one small glass. Its step scatters from glass to glass by 0.6 to 1.2 V, depending on the layer, so only the mean of many is a prediction. A state's shares are of its weight inside VASP's PAW spheres, and another division would give other shares.", "caution": "Some of these results are doubtful; see the notes after them.", "zero_of_the_shifts": "The blank only adds HfO₂ to HfO₂, which should shift nothing, yet its vacuum step lies 0.26 ± 0.05 V from that of the stack with no layer, for an unknown cause. So the zero of these shifts is unsure by about that much, and those from the blank were mostly more negative than the measured ones.", "threshold_shift_of_all_cells_V": {"mean": -0.551, "standard_error": 0.065, "cells": 128, "mean_from_the_stack_with_no_layer": -0.287}, "r2SCAN": {"vacuum_step_hafnia_less_silica_eV": -1.254, "slab_gap_eV": 4.384, "highest_filled_state_shares": {"Si": 0.0, "O": 0.94, "Hf": 0.01, "Pr": 0.04, "Gd": 0.0}, "lowest_empty_state_shares": {"Si": 0.0, "O": 0.14, "Hf": 0.79, "Pr": 0.06, "Gd": 0.0}, "threshold_shift_V": -0.165, "largest_force_left_eV_per_angstrom": 0.394, "dopants": {"Gd": {"effective_coordination_number": 4.83, "oxygen_bond_angstrom": 2.295, "share_of_its_oxygens_on_Si": 0.5, "share_of_its_oxygens_on_Hf": 0.4}, "Pr": {"effective_coordination_number": 5.8, "oxygen_bond_angstrom": 2.449, "share_of_its_oxygens_on_Si": 0.38, "share_of_its_oxygens_on_Hf": 0.54}}, "Si_O_Si_bridges": 43, "oxygens_on_one_Si": 10, "O_O_bonds": 0}, "structure_from_the_learned_potentials": {"cell_angstrom": [10.5, 10.5, 29.0], "elements": "Si O O Si Si Si Si O O Si Si O Si O O O O O O Si O O Si O O O O Si O Si O Si O O O O O O Si O O O Si O Si O Si Si O Si O Si Si O O Si O O O O O O O Si O Si O O O O O O O O O Hf Hf Hf O O O Hf O Hf O Hf O Hf Hf Hf O O O Hf O O Hf Hf O O Hf Hf O O O Hf O O Hf O O Hf O O O O O Hf Hf O O Hf O O Hf O O Hf Hf O O O O O O O O O O O Hf O O O Pr O O Pr Gd O O Pr Pr O O O Pr O O Pr O O O Gd", "tags": "00011000001101010111011001100101111101110100111110001101111001001010101012121222221222212211211211212121112211121121212211221222211121121121112211111111111111111111", "positions_angstrom": [[0.76, 0.581, 5.721], [4.452, 4.374, 7.887], [8.65, 3.185, 6.61], [4.073, 3.284, 11.891], [9.072, 4.323, 10.426], [4.683, 7.5, 6.421], [5.706, 1.906, 5.814], [0.191, 9.733, 6.428], [2.17, 0.05, 5.069], [8.631, 1.666, 6.021], [7.082, 9.341, 12.569], [4.554, 7.931, 10.144], [9.533, 9.768, 7.571], [7.162, 5.091, 13.1], [4.379, 6.017, 5.808], [9.114, 2.859, 11.188], [1.183, 1.844, 6.647], [1.87, 0.326, 10.462], [5.193, 5.938, 11.665], [10.228, 9.77, 12.787], [5.341, 3.475, 5.549], [5.755, 9.861, 8.703], [7.79, 5.311, 14.551], [3.704, 10.429, 7.324], [3.813, 7.754, 7.777], [3.741, 9.647, 11.954], [10.017, 5.237, 11.433], [9.352, 4.511, 7.214], [2.787, 3.875, 5.91], [9.577, 2.315, 12.68], [4.206, 8.718, 5.43], [6.38, 4.889, 11.708], [10.318, 9.849, 9.008], [6.274, 8.127, 13.308], [0.339, 8.999, 11.494], [6.768, 9.201, 10.989], [7.197, 1.58, 5.271], [1.507, 8.337, 16.642], [3.229, 4.364, 9.02], [6.935, 7.349, 9.07], [8.646, 0.603, 7.264], [3.511, 3.785, 10.478], [1.56, 3.396, 6.858], [2.054, 3.38, 8.403], [3.264, 7.464, 9.231], [3.741, 3.927, 13.32], [0.074, 5.043, 12.984], [3.365, 0.46, 11.118], [1.353, 5.828, 13.475], [7.62, 7.162, 7.569], [9.89, 1.242, 5.028], [4.726, 0.668, 8.354], [6.025, 8.592, 9.677], [3.609, 1.73, 12.116], [8.622, 8.436, 7.566], [0.978, 9.52, 10.101], [7.524, 4.843, 10.516], [4.178, 1.066, 9.786], [7.204, 4.122, 15.486], [9.582, 4.357, 8.81], [0.354, 4.46, 6.579], [1.961, 8.335, 9.573], [4.675, 0.869, 5.094], [4.265, 4.461, 6.263], [10.257, 0.861, 12.481], [3.661, 10.243, 5.699], [2.819, 5.912, 9.313], [8.454, 5.859, 6.985], [9.418, 5.405, 14.162], [5.608, 1.663, 7.431], [5.728, 3.344, 11.804], [6.298, 7.531, 6.682], [4.493, 5.11, 20.184], [6.585, 1.576, 23.97], [4.94, 1.503, 20.271], [5.146, 1.575, 22.444], [6.238, 1.439, 18.394], [10.402, 5.07, 22.44], [6.259, 10.324, 22.157], [9.029, 5.069, 23.908], [3.733, 6.83, 21.964], [10.397, 1.574, 22.441], [2.401, 8.669, 20.001], [5.144, 8.576, 22.449], [3.731, 10.328, 21.961], [7.732, 10.323, 23.542], [8.991, 3.314, 21.956], [3.651, 6.957, 19.871], [7.735, 6.822, 23.542], [7.735, 3.319, 23.54], [0.887, 1.602, 16.416], [3.869, 7.895, 15.029], [3.773, 8.58, 23.922], [3.117, 6.792, 16.529], [7.606, 1.507, 20.028], [8.985, 6.824, 21.957], [3.544, 10.382, 19.777], [8.806, 10.311, 19.87], [1.333, 8.575, 23.969], [10.119, 3.307, 18.191], [2.482, 6.824, 23.546], [8.706, 3.255, 19.72], [6.268, 3.323, 22.148], [10.172, 1.603, 20.238], [10.201, 10.368, 18.345], [3.735, 3.198, 19.787], [1.018, 3.322, 22.149], [6.59, 5.071, 23.969], [0.973, 1.658, 18.554], [4.937, 10.215, 18.297], [4.035, 5.092, 16.202], [2.484, 3.322, 23.543], [4.938, 3.03, 18.212], [10.159, 8.561, 20.269], [1.011, 6.824, 22.156], [4.9, 8.565, 20.363], [1.009, 10.325, 22.155], [8.715, 6.78, 19.765], [2.48, 10.326, 23.546], [9.025, 8.574, 23.912], [7.303, 7.087, 18.187], [6.251, 8.627, 18.846], [3.775, 1.575, 23.918], [3.74, 3.321, 21.96], [0.708, 5.087, 18.3], [6.26, 6.825, 22.158], [1.338, 5.072, 23.969], [10.396, 8.575, 22.442], [5.151, 5.072, 22.445], [1.294, 5.531, 16.392], [3.56, 1.53, 15.179], [7.642, 8.55, 20.281], [8.981, 10.325, 21.955], [7.678, 5.001, 19.688], [2.422, 1.567, 20.017], [6.585, 8.574, 23.972], [2.152, 6.524, 18.657], [10.06, 6.954, 18.162], [1.332, 1.578, 23.97], [6.5, 1.075, 16.248], [0.931, 8.669, 18.609], [7.626, 2.877, 17.952], [3.778, 5.073, 23.914], [9.025, 1.569, 23.914], [2.358, 3.654, 15.11], [8.638, 9.481, 15.755], [2.128, 3.621, 18.602], [5.735, 2.143, 14.31], [4.246, 7.63, 12.718], [8.498, 2.194, 13.871], [0.268, 3.388, 13.178], [6.261, 4.962, 17.509], [8.86, 1.331, 16.094], [6.544, 0.094, 13.455], [10.226, 5.144, 20.199], [8.693, 9.178, 12.869], [10.033, 7.578, 15.433], [2.216, 10.43, 18.112], [7.482, 10.145, 18.274], [6.508, 9.002, 15.512], [0.559, 9.472, 14.155], [7.621, 6.706, 15.375], [4.593, 7.301, 18.032], [2.179, 10.453, 15.737]]}, "structure_after_r2SCAN": {"cell_angstrom": [10.5, 10.5, 29.0], "elements": "Si O O Si Si Si Si O O Si Si O Si O O O O O O Si O O Si O O O O Si O Si O Si O O O O O O Si O O O Si O Si O Si Si O Si O Si Si O O Si O O O O O O O Si O Si O O O O O O O O O Hf Hf Hf O O O Hf O Hf O Hf O Hf Hf Hf O O O Hf O O Hf Hf O O Hf Hf O O O Hf O O Hf O O Hf O O O O O Hf Hf O O Hf O O Hf O O Hf Hf O O O O O O O O O O O Hf O O O Pr O O Pr Gd O O Pr Pr O O O Pr O O Pr O O O Gd", "tags": "00011000001101010111011001100101111101110100111110001101111001001010101012121222221222212211211211212121112211121121212211221222211121121121112211111111111111111111", "positions_angstrom": [[0.76, 0.581, 5.721], [4.452, 4.374, 7.887], [8.65, 3.185, 6.61], [3.987, 3.328, 11.88], [9.022, 4.291, 10.362], [4.683, 7.5, 6.421], [5.706, 1.906, 5.814], [0.191, 9.733, 6.428], [2.17, 0.05, 5.069], [8.631, 1.666, 6.021], [7.169, 9.34, 12.4], [4.547, 7.988, 10.114], [9.533, 9.768, 7.571], [7.223, 5.244, 12.803], [4.379, 6.017, 5.808], [9.187, 2.836, 11.112], [1.183, 1.844, 6.647], [1.939, 0.355, 10.285], [5.154, 5.876, 11.424], [10.338, 9.858, 12.666], [5.341, 3.475, 5.549], [5.753, 9.836, 8.586], [7.66, 5.276, 14.332], [3.704, 10.429, 7.324], [3.813, 7.754, 7.777], [3.699, 9.698, 11.948], [9.834, 5.303, 11.369], [9.352, 4.511, 7.214], [2.787, 3.875, 5.91], [9.76, 2.356, 12.578], [4.206, 8.718, 5.43], [6.337, 4.836, 11.533], [10.307, 9.861, 9.001], [6.414, 8.045, 13.065], [0.501, 9.035, 11.454], [6.793, 9.294, 10.839], [7.197, 1.58, 5.271], [1.678, 8.244, 16.318], [3.224, 4.372, 8.998], [6.921, 7.328, 9.061], [8.646, 0.603, 7.264], [3.552, 3.74, 10.405], [1.56, 3.396, 6.858], [2.054, 3.38, 8.403], [3.257, 7.46, 9.213], [3.503, 4.136, 13.164], [-0.04, 5.169, 12.885], [3.36, 0.507, 11.089], [0.963, 6.323, 13.335], [7.62, 7.162, 7.569], [9.89, 1.242, 5.028], [4.726, 0.668, 8.354], [6.023, 8.61, 9.593], [3.49, 1.786, 12.103], [8.622, 8.436, 7.566], [1.027, 9.542, 10.018], [7.423, 4.644, 10.32], [4.298, 1.06, 9.826], [7.004, 4.017, 15.091], [9.582, 4.357, 8.81], [0.354, 4.46, 6.579], [1.951, 8.332, 9.478], [4.675, 0.869, 5.094], [4.265, 4.461, 6.263], [10.536, 0.948, 12.36], [3.661, 10.243, 5.699], [2.807, 5.914, 9.312], [8.454, 5.859, 6.985], [9.306, 5.315, 14.116], [5.608, 1.663, 7.431], [5.66, 3.331, 11.888], [6.298, 7.531, 6.682], [4.711, 5.071, 19.737], [6.802, 1.545, 23.544], [5.16, 1.477, 19.862], [5.364, 1.544, 22.019], [6.479, 1.439, 17.992], [10.619, 5.04, 22.014], [6.476, 10.293, 21.732], [9.247, 5.038, 23.483], [3.95, 6.8, 21.539], [10.614, 1.544, 22.016], [2.64, 8.634, 19.594], [5.361, 8.546, 22.024], [3.948, 10.297, 21.536], [7.949, 10.293, 23.117], [9.208, 3.284, 21.531], [3.876, 6.929, 19.467], [7.952, 6.792, 23.117], [7.952, 3.289, 23.115], [1.118, 1.569, 16.068], [4.016, 7.977, 14.822], [3.991, 8.549, 23.496], [3.262, 6.747, 16.252], [7.845, 1.481, 19.632], [9.202, 6.794, 21.532], [3.775, 10.348, 19.365], [9.038, 10.302, 19.474], [1.55, 8.544, 23.544], [10.332, 3.284, 17.844], [2.699, 6.794, 23.121], [8.9, 3.241, 19.326], [6.485, 3.292, 21.723], [10.404, 1.545, 19.838], [10.398, 10.338, 17.902], [3.952, 3.16, 19.355], [1.236, 3.292, 21.724], [6.808, 5.04, 23.544], [1.184, 1.648, 18.172], [5.164, 10.163, 17.905], [4.185, 5.073, 15.965], [2.701, 3.292, 23.118], [5.106, 2.959, 17.78], [10.387, 8.549, 19.866], [1.228, 6.794, 21.731], [5.116, 8.534, 19.973], [1.226, 10.295, 21.73], [8.91, 6.749, 19.393], [2.697, 10.295, 23.12], [9.243, 8.544, 23.487], [7.48, 7.048, 17.911], [6.507, 8.622, 18.514], [3.992, 1.544, 23.493], [3.957, 3.29, 21.535], [0.89, 5.052, 17.965], [6.477, 6.795, 21.733], [1.555, 5.041, 23.544], [10.613, 8.545, 22.016], [5.368, 5.041, 22.02], [1.46, 5.48, 16.071], [3.804, 1.499, 15.011], [7.88, 8.553, 19.934], [9.198, 10.295, 21.53], [7.904, 4.991, 19.372], [2.657, 1.544, 19.585], [6.803, 8.543, 23.547], [2.347, 6.469, 18.315], [10.241, 6.895, 17.787], [1.55, 1.547, 23.545], [6.765, 0.953, 15.983], [1.147, 8.641, 18.245], [7.769, 2.951, 17.627], [3.996, 5.043, 23.489], [9.242, 1.539, 23.49], [2.539, 3.473, 15.116], [8.69, 9.144, 15.457], [2.34, 3.578, 18.156], [5.937, 2.069, 14.15], [4.3, 7.619, 12.526], [8.685, 2.093, 13.746], [0.363, 3.547, 13.043], [6.394, 4.982, 17.18], [9.141, 0.82, 15.749], [6.555, -0.002, 13.345], [10.448, 5.127, 19.833], [8.782, 9.358, 12.612], [10.211, 7.386, 15.174], [2.404, 10.37, 17.757], [7.72, 10.125, 17.925], [6.471, 8.893, 15.268], [0.558, 9.578, 14.095], [7.397, 6.548, 15.294], [4.788, 7.294, 17.649], [2.433, 10.342, 15.399]]}, "notes_on_the_results": {"known_limit": "Where our DFT code holds a lanthanide's 4f shell in the core, it uses pslibrary's PAW files with an added f projector. That projector was set by agreement with VASP, so a repeat in VASP isn't wholly independent. "}, "run_times": ["melt and quench of 2 cells with the learned potential PET-MAD, 64 runs (164 atoms): 1,934 to 5,823 s each on 4 vCPUs (AMD EPYC, Intel Xeon).", "r²SCAN relaxation in VASP, 128 runs (164 atoms): 898 to 4,539 s each on 16 vCPUs (AMD EPYC, Intel Xeon).", "HSE06 single point in VASP, 4 runs (164 atoms): 1,324 to 2,390 s each on 16 vCPUs (AMD EPYC, Intel Xeon)."]}